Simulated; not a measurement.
{"material": "amorphous Ti₅₁Zr₄₉ oxide", "family": "optical oxide films and glasses", "design": {"base": "Ti", "second": "Zr", "second_percent": 49, "third": null, "third_percent": 0, "fourth": null, "fourth_percent": 0}, "nominal_atomic_percent": {"O": 66.67, "Ti": 17.0, "Zr": 16.33}, "method": "One cell of this glass, which learned potentials quenched from the melt and DFT then relaxed. One cell's values scatter about the glass's. Springs kept the hot anions from pairing. So fast a quench leaves more disorder than a real glass has, and the composition may really crystallise or unmix. VASP then calculated the cells in r²SCAN+rVV10 at one k-point, without spin. A cell counts as relaxed if no force is over 0.15 eV/Å. A learned potential proposes how the ions follow a strain or a field, and directions in which it slides are pinned. That can leave one cell's modulus a fifth too high. The moduli are Voigt's averages, an upper bound. Neighbours are counted within 1.32 times the cation's usual distance to its three nearest anions, and their means are over the cations. The mean bond length averages each kind of bond's median. The formation energy is from the elements' crystals and molecules, whose runs had their own cutoff and k-meshes, with no correction. The electrons' responses are plain r²SCAN's. The spectrum is of independent electrons on a finer mesh, with the empty bands raised by HSE06's shift. Tauc's line is fitted where α is 30,000 to 200,000 per cm, and no gap is given where it ends well below the cells' lowest transitions. The index is at 633 nm, from ε∞ in a finite field, with that spectrum's dispersion.", "check_against_measurements": {"summary": "Against measurements on dense films and bulk glasses of oxides and oxynitrides, this method's mean error, and its root-mean-square error in a change, were: density 1% low and 5% (45 cases); Young's modulus 18% low and 21% (29 cases); index 1% high and 3% (34 cases); dielectric constant κ 3% low and 37% (76 cases); Tauc gap 13% low and 23% (31 cases, and 1 with no value). Over amorphous materials of all sorts, they were 1% high and 2% for 50 bond lengths, and 1% high and 13% for 53 coordination numbers. No formation energy or thermal conductivity was compared.", "properties": {"density": {"bar": "met", "least_change_taken_as_resolved": "12%"}, "Young's modulus": {"bar": "missed, with an error in a change of 21% (23% among films), against a bar of 11% and 64% for predicting no change", "least_change_taken_as_resolved": "26%"}, "refractive index": {"bar": "missed, with an error in a change of 4.1% among films, against a bar of 3.5% and 19% for predicting no change", "least_change_taken_as_resolved": "7%"}, "dielectric constant κ": {"bar": "missed, with an error in a change of 37% (45% among films), against a bar of 15% and 90% for predicting no change", "least_change_taken_as_resolved": "57%"}, "Tauc gap": {"bar": "missed, with an error in a change of 23%, against a bar of 9% and 39% for predicting no change", "least_change_taken_as_resolved": "26%"}, "mean bond length": {"bar": "missed, with an error in a change of 2.7% among films, against a bar of 2% and 22% for predicting no change", "least_change_taken_as_resolved": "4%"}, "mean coordination number": {"bar": "missed, with an error in a change of 13% (15% among films), against a bar of 10% and 69% for predicting no change", "least_change_taken_as_resolved": "17%"}}}, "known_limit": "In the comparison with measurements, five of nine films with much La or Zr had a calculated κ of 1.6 to 1.8 times the measured one, though two of LaLuO₃ had a third too little. So a rise in κ that comes from adding either may not be real.", "atoms_in_the_cell": {"O": 68, "Ti": 17, "Zr": 17}, "density_g_per_cm3": 4.793, "youngs_modulus_gpa": 130.375, "mean_coordination": 6.294, "mean_bond_length_angstrom": 2.06, "formation_energy_ev_per_atom": -3.496, "static_dielectric_constant": 27.05, "refractive_index": 2.309, "tauc_gap_ev": 4.148, "bulk_modulus_gpa": 119.803, "shear_modulus_gpa": 49.436, "electronic_dielectric_constant": 5.078, "hse06_gap_between_levels_at_gamma_ev": 4.129, "failures": [], "structure_from_the_learned_potential": {"cubic_cell_side_angstrom": 10.612, "positions_angstrom": {"O": [[0.358, 7.869, 5.156], [6.115, 0.576, 6.049], [8.697, 2.307, 5.672], [6.504, 1.061, 0.563], [9.739, 0.179, 4.393], [9.0, 10.318, 7.09], [1.39, 0.317, 8.653], [9.704, 4.909, 1.437], [1.18, 9.626, 2.977], [5.574, 8.066, 4.78], [2.251, 7.885, 8.425], [10.576, 6.363, 8.885], [2.719, 7.387, 3.188], [8.285, 5.907, 4.946], [0.67, 0.917, 0.979], [4.304, 7.609, 0.378], [4.234, 9.366, 2.539], [10.016, 2.068, 2.765], [7.791, 8.965, 9.51], [7.226, 6.764, 8.139], [3.943, 0.744, 7.705], [6.563, 2.311, 3.995], [1.472, 7.246, 0.878], [7.862, 3.029, 0.899], [6.035, 5.923, 5.957], [8.221, 3.994, 3.525], [6.099, 6.022, 10.195], [6.714, 1.627, 8.607], [6.411, 9.114, 1.007], [3.635, 1.649, 10.554], [10.552, 6.083, 3.533], [2.742, 9.849, 0.443], [9.051, 0.719, 9.937], [3.869, 4.934, 6.59], [4.254, 1.472, 2.46], [1.508, 3.825, 1.58], [1.283, 1.833, 4.989], [3.306, 10.364, 5.168], [3.739, 2.347, 5.421], [3.457, 5.331, 1.232], [8.968, 10.026, 1.711], [0.248, 4.084, 4.931], [9.496, 4.582, 7.197], [5.35, 3.679, 1.052], [5.14, 10.016, 9.593], [4.789, 3.645, 9.204], [1.881, 2.896, 7.331], [6.017, 8.981, 7.491], [8.184, 7.456, 2.728], [3.146, 7.389, 5.809], [4.591, 6.776, 8.256], [10.145, 1.96, 7.897], [6.717, 3.676, 6.718], [9.175, 7.666, 6.839], [0.956, 9.977, 6.202], [5.628, 4.58, 3.848], [1.355, 5.48, 6.752], [2.331, 5.077, 9.228], [6.442, 10.568, 3.38], [5.331, 6.854, 2.665], [7.16, 5.274, 1.739], [7.284, 4.066, 9.21], [10.351, 8.875, 9.278], [7.994, 9.071, 4.945], [8.665, 6.668, 10.419], [1.365, 2.732, 9.969], [2.781, 5.043, 3.962], [9.657, 3.834, 9.76]], "Ti": [[2.012, 0.808, 10.295], [1.028, 7.578, 9.65], [3.077, 8.305, 1.495], [10.052, 0.213, 8.522], [7.007, 4.359, 5.015], [10.248, 2.42, 4.587], [10.445, 0.108, 2.535], [8.922, 7.546, 8.845], [8.215, 4.983, 0.123], [9.858, 9.288, 5.77], [8.782, 5.805, 2.935], [5.253, 5.803, 1.168], [6.261, 2.703, 10.119], [7.826, 10.269, 0.308], [2.944, 6.478, 7.41], [5.587, 0.214, 7.891], [6.764, 3.383, 2.398]], "Zr": [[5.707, 5.077, 7.99], [2.258, 0.927, 6.667], [6.541, 8.566, 3.037], [10.44, 2.952, 0.871], [4.688, 1.019, 4.282], [3.152, 3.756, 10.574], [8.416, 2.977, 7.745], [1.58, 5.7, 2.373], [5.804, 8.086, 9.465], [2.126, 8.84, 4.635], [2.366, 3.811, 5.545], [4.466, 6.273, 4.509], [4.732, 0.094, 1.05], [10.222, 6.0, 5.691], [0.668, 4.154, 8.408], [7.672, 0.626, 4.868], [7.023, 7.735, 6.245]]}}, "structure_relaxed_by_dft": {"cubic_cell_side_angstrom": 10.615, "positions_angstrom": {"O": [[0.329, 7.876, 5.138], [6.102, 0.566, 6.035], [8.704, 2.3, 5.681], [6.511, 1.06, 0.551], [9.74, 0.179, 4.391], [8.988, 10.337, 7.086], [1.399, 0.319, 8.662], [9.683, 4.907, 1.44], [1.198, 9.659, 2.991], [5.575, 8.072, 4.783], [2.25, 7.887, 8.441], [10.595, 6.377, 8.897], [2.711, 7.403, 3.195], [8.277, 5.913, 4.945], [0.655, 0.913, 0.971], [4.317, 7.621, 0.365], [4.256, 9.367, 2.538], [10.04, 2.071, 2.773], [7.803, 8.955, 9.506], [7.244, 6.752, 8.132], [3.955, 0.768, 7.715], [6.569, 2.331, 4.019], [1.485, 7.248, 0.884], [7.862, 3.024, 0.913], [6.026, 5.915, 5.955], [8.21, 3.997, 3.519], [6.101, 6.016, 10.19], [6.722, 1.62, 8.593], [6.425, 9.125, 1.003], [3.635, 1.647, 10.57], [10.557, 6.065, 3.543], [2.751, 9.857, 0.459], [9.039, 0.727, 9.914], [3.864, 4.943, 6.581], [4.299, 1.486, 2.47], [1.502, 3.837, 1.574], [1.286, 1.827, 5.01], [3.297, 10.365, 5.189], [3.745, 2.362, 5.407], [3.47, 5.33, 1.237], [8.981, 10.049, 1.698], [0.246, 4.075, 4.944], [9.5, 4.576, 7.206], [5.355, 3.664, 1.025], [5.158, 10.027, 9.591], [4.789, 3.627, 9.188], [1.886, 2.906, 7.336], [6.02, 8.975, 7.488], [8.181, 7.451, 2.704], [3.133, 7.385, 5.824], [4.603, 6.78, 8.245], [10.178, 1.965, 7.893], [6.731, 3.683, 6.722], [9.184, 7.681, 6.847], [0.94, 9.981, 6.212], [5.63, 4.592, 3.826], [1.348, 5.492, 6.759], [2.365, 5.082, 9.203], [6.46, 10.584, 3.372], [5.314, 6.872, 2.659], [7.144, 5.262, 1.74], [7.278, 4.054, 9.219], [10.349, 8.89, 9.288], [7.995, 9.07, 4.942], [8.662, 6.658, 10.412], [1.372, 2.735, 9.97], [2.781, 5.049, 3.965], [9.655, 3.838, 9.767]], "Ti": [[2.011, 0.813, 10.305], [1.017, 7.607, 9.67], [3.095, 8.31, 1.499], [10.054, 0.224, 8.507], [6.994, 4.343, 5.002], [10.26, 2.408, 4.598], [10.457, 0.119, 2.54], [8.921, 7.539, 8.841], [8.194, 4.981, 0.122], [9.852, 9.283, 5.767], [8.784, 5.801, 2.935], [5.255, 5.818, 1.17], [6.26, 2.684, 10.115], [7.836, 10.262, 0.3], [2.937, 6.47, 7.447], [5.593, 0.204, 7.89], [6.733, 3.368, 2.402]], "Zr": [[5.707, 5.068, 7.995], [2.257, 0.932, 6.693], [6.549, 8.574, 3.036], [10.438, 2.956, 0.867], [4.684, 1.006, 4.313], [3.16, 3.758, 10.57], [8.421, 2.962, 7.743], [1.586, 5.706, 2.383], [5.805, 8.084, 9.463], [2.117, 8.83, 4.662], [2.364, 3.817, 5.552], [4.459, 6.276, 4.527], [4.736, 0.112, 1.06], [10.219, 5.995, 5.699], [0.667, 4.159, 8.415], [7.678, 0.619, 4.872], [7.02, 7.72, 6.239]]}}, "run_times": ["melt and quench on the learned potential PET-MAD-S 1.6 (with VASP's single points, to correct its pressure), 4 runs (99 atoms): 5,512 to 8,112 s each on 4 vCPUs (Intel Xeon).", "r²SCAN+rVV10 relaxation in VASP, 6 runs (99 to 102 atoms): 476 to 4,487 s each on 16 vCPUs (AMD EPYC, Intel Xeon).", "r²SCAN response to a field in VASP, 4 runs (99 to 102 atoms): 1,223 to 3,335 s each on 16 vCPUs (AMD EPYC, Intel Xeon).", "r²SCAN+rVV10 force constants in VASP, 4 runs (99 to 102 atoms): 493 to 1,671 s each on 16 vCPUs (AMD EPYC, Intel Xeon).", "r²SCAN+rVV10 elastic constants in VASP, 6 runs (99 to 102 atoms): 979 to 3,210 s each on 16 vCPUs (AMD EPYC, Intel Xeon).", "HSE06 levels in VASP, 4 runs (99 to 102 atoms): 225 to 377 s each on 16 vCPUs (AMD EPYC, Intel Xeon).", "r²SCAN optical spectrum in VASP, 4 runs (99 to 102 atoms): 587 to 719 s each on 16 vCPUs (AMD EPYC, Intel Xeon).", "melt and quench on the learned potential PET-MAD-S 1.6, 2 runs (102 atoms): 3,534 to 3,913 s each on 4 vCPUs (Intel Xeon)."]}